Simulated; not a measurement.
{"formula": "Hf2Ir2Al", "space_group": "Immm", "property": "orbital make-up of the electronic states", "method": {"name": "r²SCAN, with Löwdin's projections of the states", "program": "our DFT code", "known_error": "In our tests on 61 crystals, our DFT code and VASP agreed within 0.05 eV on a centre and 1 point on a share nine times in ten, but another choice of orbitals often changes a share by 10 to 60% of itself, and typically moves a centre by 0.1 eV, or by 0.3 for an early metal's d and 0.7 for a metal's p."}, "notes": ["Our DFT code projects the states on free atoms' orbitals, made orthogonal by Löwdin's method, and our own script averages over energy, so counts and shares are approximate.", "A shell's centre is the mean energy of the middle 80% of its filled states, over all its element's atoms, and its marks are the means around their 10% and 90% points. Its count includes its share of the bonds, so a formally empty shell has one too.", "Energies are from the Fermi level, and states are counted down to −12 eV, or −17 for Hf 5d and Al 3p. A shell may have gaps between its marks, so its centre is a mean and needn't be a level. Weight in a distant band can pull a mark far out, and the centre too.", "Densities of states are of both spins, and are converged to about 5%, except beside narrow peaks and in dips. Those at the Fermi level are averaged over about 0.1 eV, so beside a steep edge they take in its tail.", "The rest of the states lies in shells that aren't named, such as most elements' outer s, or in no orbital, as between the atoms. Most metals' empty p shells aren't projected on, so their neighbours' counts and shares take in part of that weight.", "These states are calculated without spin–orbit coupling, which would split Hf 5d and Ir 5d."], "structure": {"cell": {"a": 4.116, "b": 5.555, "c": 7.748}, "sites": [["Hf", "4i", 0, 0, 0.3012], ["Ir", "4g", 0, 0.2613, 0], ["Al", "2b", 0, 0.5, 0.5]], "relaxed_in": "r²SCAN", "starting_structure": "a calculated one from the Alexandria database"}, "values": {"filled_shells": {"Hf 5d": {"electrons_per_atom": 2.9, "centre_eV": -2.88, "lower_mark_eV": -5.7, "upper_mark_eV": -0.3}, "Ir 5d": {"electrons_per_atom": 8.0, "centre_eV": -3.41, "lower_mark_eV": -5.2, "upper_mark_eV": -1.4}, "Al 3p": {"electrons_per_atom": 2.3, "centre_eV": -3.81, "lower_mark_eV": -6.6, "upper_mark_eV": -0.6}}, "states_at_the_fermi_level_per_eV_per_atom": 0.6, "mean_states_per_eV_per_atom_in_ranges_from_the_fermi_level": {"−1.5 to 0 eV": 0.61, "−0.3 to 0 eV": 0.71, "0 to 0.3 eV": 0.56, "0 to 1.5 eV": 0.64}, "shares_at_the_fermi_level_percent": {"Hf 5d": 56, "Ir 5d": 20, "Al 3p": 11, "the rest": 12}, "states_at_the_fermi_level_per_eV_per_atom_of_its_element": {"Hf 5d": 0.85, "Ir 5d": 0.3, "Al 3p": 0.34}}, "ground_state": {"method": "r²SCAN", "program": "our DFT code", "energy_above_hull_meV_per_atom": 80, "magnetic_order": "none"}, "notes_on_the_results": {"notes": ["Within 1.5 eV of the Fermi level the density of states, per eV and atom and averaged over about 0.1 eV, is highest (0.79) at −1.35 eV. Within 1.5 eV of the Fermi level it is lowest (0.42) at −0.80 eV."]}, "run_times": {"this_property": ["Our DFT code, r²SCAN single point with density of states (5 atoms, 11×11×11 k-mesh, 20×20×20 k-mesh for the density of states): 30 s on 16 vCPUs (AMD EPYC)."]}}